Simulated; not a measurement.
{"reaction": "[Ga(H₂O)₆]³⁺ + C₄H₅NO₄²⁻ ⇌ [Ga(C₄H₅NO₄)(H₂O)₃]⁺ + 3 H₂O", "what": "Binding of C₄H₅NO₄²⁻, to give Ga(III) with 1 × L-aspartate, at a net charge of +1", "ligand": {"name": "L-aspartate", "as_a_neutral_molecule": "C₄H₇NO₄", "SMILES_without_its_movable_protons,_and_with_its_donors_numbered": "[NH2:1][C@@H](CC([O-:4])=[O:5])C([O-:2])=[O:3]"}, "about": "An equilibrium in water at 25 °C and infinite dilution, of the sort that decides what wet etches, cleans and polishes dissolve and keep in solution. A complex here has one central atom, and is given in its lowest form found, with whatever number of bound waters that has. Ions and ligands are crossed to fill series, so many of these species would really precipitate, polymerise or react further, or form too slowly to be seen, and none of that is considered.", "series": ["Binding of C₄H₅NO₄²⁻, to give M(III) with 1 × L-aspartate, at a net charge of +1", "Binding of L, with a charge of −2, to give Ga(III) with 1 × L, at a net charge of +1", "Binding of C₄H₅NO₄²⁻, to give Ga(III) with n × L-aspartate, at a net charge of +3 − 2n"], "method": {"solvent": "There are two models of the water, both inside a continuum. The fuller one gives each solute 12 explicit outer waters, beyond any that are bound to its centre. The other has no outer waters. The continuum has no hydrogen bonds, and hydrates small or highly charged ions too weakly, so without outer waters a reaction that neutralises charge is often too favourable by many powers of ten.", "structures": "The learned potential OrbMol-v2, with a cheap continuum and corrections from DFT, searched the number of bound waters, the donors, the protons' places, the shape and the conformation. The lowest forms were then relaxed in B3LYP-D4 by PySCF, in C-PCM water with SMD's radii, with def2-SVP on H to F, def2-TZVP on heavier atoms (less the main groups' f functions), and diffuse functions on N, chalcogens and halogens. They were ranked by their free energy in ωB97M-V, the main method, less 8 kJ/mol for each bound water, which is our estimate of its gain from outer waters. The lowest was given outer waters, as were any close second and any likely form with one or two more bound waters, which may last only among outer ones. The lowest of those was then taken, by that method and the potential's vibrations, or by DFT's own where those were in doubt. It's used in every method. The model with no outer waters uses the form from which that cluster was begun, which needn't be its own lowest. Except under its clusters, a species is described below as it is with no outer waters.", "outer_waters": "The learned potential searched about 250 arrangements of the outer waters on that form, and B3LYP-D4 relaxed the whole of the likeliest cluster in which the solute keeps its protons and ligands. Its vibrations are from one-sided differences of DFT's forces, less the potential's estimate of their anharmonic error. A solute X has the chemical potential of X(H₂O)₁₂, less that of (H₂O)₁₂ at a twelfth of the liquid's concentration. One minimum so stands for the liquid's many arrangements. Bound waters may come off as it relaxes, which leaves more than 12 outer ones, and those further ones are subtracted at water's own chemical potential. The solute's conformation isn't searched again among the waters, so it may keep an inner hydrogen bond that they would really open. A free ligand, or an ion with only water's ligands, usually has the mean of two or three independent searches. Any CCSD(T) value with outer waters is ωB97M-V's, plus what CCSD(T) changes in the reaction without them, in which each proton is for this counted as H₃O⁺ less H₂O. There is none if a species has another form among the waters.", "free_energies": "All methods share the terms for nuclear motion: a rigid rotor with B3LYP-D4's unscaled harmonic vibrations, from differences of its forces, with Grimme's free-rotor entropy for modes under about 100 cm⁻¹. Small imaginary wavenumbers, which waters' nearly free turns often give, count as real. The terms include the spin's multiplicity and the symmetry number, which for a complex and its clusters is that of its donors on the nearest ideal polyhedron, halved if it's chiral and its ligand isn't. A linear complex has the whole molecule's, if that is larger. Other forms, conformers and orbital degeneracy aren't counted. Solutes are at 1 mol/L, and water is the pure liquid.", "energies": "Final energies are single points by PySCF, in the def2-TZVPD basis with density fitting, in SMD's continuum of water at 25 °C, with SMD18's radii for Br and I and at least 2 Å for each metal. Elements past Kr have def2's scalar-relativistic core potentials, and there is no other relativity, no spin–orbit coupling and no counterpoise correction. The second continuum is C-PCM, with 1.2 times the van der Waals radii (1.32 Å for H, and at least 2.4 Å for metals) and no surface tensions. The values in a vacuum are on the same structures. There most ions with two or more negative charges don't bind their last electrons, which only the basis holds in. CCSD(T) is a composite estimate of its basis limit in a vacuum, with ωB97M-V's solvation energy added: Hartree–Fock in quadruple zeta, MP2's correlation extrapolated from triple and quadruple zeta (both by PySCF), and Psi4's DLPNO-CCSD(T) less its local MP2 in triple zeta, with its normal cut-offs, but for a tight one on pairs and looser ones on triples. The bases are jun-cc-pV(n+d)Z for H, B to F and Al to Cl, cc-pwCVnZ for the d block, and aug-cc-pwCVnZ less its highest diffuse shell for the heavier p block, with core potentials from Cu on. The d block's outer cores and the heavier p block's d shells are correlated, and other cores are frozen. On 14 small reactions of ours, the local approximation was 0.014 eV (0.6% of their mean size) from canonical CCSD(T) on average, and at most 0.04 eV (3%), and bound every complex a little too weakly.", "water": "With outer waters, a water molecule's chemical potential is the step from (H₂O)₁₂ to (H₂O)₁₃, by the means of about 16 searches of each. Without them, it's that of one molecule in the continuum, at 55.34 mol/L.", "properties": "Charges, spins and Wiberg's bond orders are of ωB97M-V's orbitals in SMD, in intrinsic atomic orbitals that are built on the free atoms' Hartree–Fock orbitals. The frontier levels are that calculation's too, where the lowest empty one is often a diffuse state, and the dipole is about the centre of mass.", "tests": "Of 464 species that were searched again with twice the starts, 13 came out over 14 kJ/mol lower with outer waters, which is 2.5 powers of ten in a constant, and 13 as much higher. The largest fall was 25 kJ/mol. Of 925 searches of outer waters on ions that had several, 1 ended over 25 kJ/mol above their middle one, or the lower of two. Such a stray is left out, but wouldn't be noticed in a complex with a ligand, which nearly always has only one. In 189 reactions with no outer waters, ωB97M-V/def2-QZVPPD was 2.9 kJ/mol from the main method on average (4.2% of their free energies' mean size). In 189 reactions with no outer waters, ωB97M-V by Psi4 was 0.9 kJ/mol from the main method on average (1.3% of their free energies' mean size).", "runs": "The runs below include those on rival forms, whose warnings needn't apply to the forms that are used."}, "results": [{"model": "with 12 outer waters", "equation": "[Ga(H₂O)₆]³⁺ + C₄H₅NO₄²⁻ ⇌ [Ga(C₄H₅NO₄)(H₂O)₃]⁺ + 3 H₂O", "known_error": "Against 553 binding constants that were measured, or follow from measured constants, ωB97M-V's values with 12 outer waters were 2.5 powers of ten off on average (50% of their mean size), with a mean error of +1.8. The other methods' average misses were: PBE0-D3(BJ) 3.3, r²SCAN-D4 2.9, CCSD(T) 2.5 (on 131). Between like-charged cases that differ only in the ion or the ligand, the 2741 changes were off by 67% of their measured mean size, and 92% of the 1754 of a power of ten or more had the right sign. Within one oxidation state, the 2708 changes were off by 67% of their measured mean size, and 92% of the 1736 of a power of ten or more had the right sign. The check of ωB97M-V, whose marks were 2 powers of ten, 50% and 85%, was missed. For the 80 with a ligand that we class, like this one, as binding by three or more donors, the mean error was +6.2, with a standard deviation of 4.0. For the 22 with this case's charges, the mean error was +1.6, with a standard deviation of 1.7. For the 7 with this ion, the mean error was +3.3, with a standard deviation of 3.2. Too few have this ligand to give an error for those.", "scatter": "Independent searches of one solute's outer waters scatter by about 6 kJ/mol, which here is a standard deviation of about 1.3 in the value.", "log₁₀ K of binding": {"ωB97M-V": 14.9, "PBE0-D3(BJ)": 17.1, "r²SCAN-D4": 15.0, "CCSD(T)": 18.3}, "agreement": "The 4 methods agree in sign, and span 3.4, or 23% of ωB97M-V's value. They share the structures and the model of the water, whose errors aren't in that spread."}, {"model": "with no outer waters", "equation": "[Ga(H₂O)₆]³⁺ + C₄H₅NO₄²⁻ ⇌ [Ga(C₄H₅NO₄)(H₂O)₃]⁺ + 3 H₂O", "known_error": "Against 553 binding constants that were measured, or follow from measured constants, ωB97M-V's values with no outer waters were 9.3 powers of ten off on average (185% of their mean size), with a mean error of +9.3. The other methods' average misses were: PBE0-D3(BJ) 10.0, r²SCAN-D4 10.1, LC-ωPBE-D3(BJ) 10.4, CCSD(T) 9.1 (on 188). Between like-charged cases that differ only in the ion or the ligand, the 2741 changes were off by 121% of their measured mean size, and 93% of the 1754 of a power of ten or more had the right sign. Within one oxidation state, the 2708 changes were off by 120% of their measured mean size, and 93% of the 1736 of a power of ten or more had the right sign. The check of ωB97M-V, whose marks were 2 powers of ten, 50% and 85%, was missed. For the 80 with a ligand that we class, like this one, as binding by three or more donors, the mean error was +16.8, with a standard deviation of 9.9. For the 22 with this case's charges, the mean error was +14.4, with a standard deviation of 6.3. For the 7 with this ion, the mean error was +16.2, with a standard deviation of 8.6. Too few have this ligand to give an error for those.", "log₁₀ K of binding": {"ωB97M-V": 33.8, "PBE0-D3(BJ)": 34.8, "r²SCAN-D4": 33.7, "LC-ωPBE-D3(BJ)": 35.8, "CCSD(T)": 37.2}, "agreement": "The 5 methods agree in sign, and span 3.5, or 10% of ωB97M-V's value. They share the structures and the model of the water, whose errors aren't in that spread.", "in_another_continuum": {"ωB97M-V in C-PCM": 48.3}}], "free_energy's_parts_kJ_per_mol": {"ωB97M-V energy in a vacuum": -2373.3, "ωB97M-V SMD solvation": 2218.3, "B3LYP-D4 nuclear motion, with spin and symmetry": -37.8, "total with no outer waters": -192.7, "ωB97M-V change to the model with outer waters": 107.5, "total with 12 outer waters": -85.2}, "species": [{"species": "[Ga(H₂O)₆]³⁺", "spin": "singlet", "coordination_number": 6, "shape": "octahedral", "bonds_to_the_centre": [{"donor": "H₂O", "B3LYP-D4_lengths_Å": [1.991, 1.992, 1.993, 1.997, 1.997, 1.997], "ωB97M-V_bond_orders": [0.4, 0.4, 0.4, 0.41, 0.41, 0.41]}], "ωB97M-V_charges_e": {"Ga": 1.45, "H₂O, on average": 0.26}, "most_positive_proton": {"on": "O", "ωB97M-V_charge_e": 0.459, "B3LYP-D4_bond_length_Å": 0.974}, "ωB97M-V_levels_eV": {"highest filled": -13.334, "lowest empty": 0.024}, "ωB97M-V_dipole_D": 5.44, "ωB97M-V_SMD_solvation_energy_kJ_per_mol": -2002.0, "CCSD_T1_diagnostic": 0.0099, "B3LYP-D4_zero_point_energy_kJ_per_mol": 399.4, "symmetry_number": 24, "searched": {"relaxations by the learned potential": 264, "constitutions ranked by DFT": 7, "forms that DFT began to relax": 4}, "its_clusters_with_outer_waters": [{"hydrogen_bonds_given_to_the_outer_waters": 12, "hydrogen_bonds_taken_from_them": 1, "ωB97M-V_charge_on_them_e": 1.03, "B3LYP-D4_bonds_to_the_centre_Å": {"H₂O": [1.981, 1.985, 1.989, 1.994, 2.031, 2.034]}, "ωB97M-V_chemical_potential_less_that_with_no_outer_waters_kJ_per_mol": -91.6}, {"hydrogen_bonds_given_to_the_outer_waters": 12, "hydrogen_bonds_taken_from_them": 2, "ωB97M-V_charge_on_them_e": 1.04, "B3LYP-D4_bonds_to_the_centre_Å": {"H₂O": [1.981, 1.982, 1.991, 1.997, 2.013, 2.026]}, "ωB97M-V_chemical_potential_less_that_with_no_outer_waters_kJ_per_mol": -92.7}, {"hydrogen_bonds_given_to_the_outer_waters": 12, "hydrogen_bonds_taken_from_them": 1, "ωB97M-V_charge_on_them_e": 1.04, "B3LYP-D4_bonds_to_the_centre_Å": {"H₂O": [1.988, 1.988, 1.991, 1.993, 2.008, 2.031]}, "ωB97M-V_chemical_potential_less_that_with_no_outer_waters_kJ_per_mol": -103.5}]}, {"species": "C₄H₅NO₄²⁻", "spin": "singlet", "most_positive_proton": {"on": "N", "ωB97M-V_charge_e": 0.29, "B3LYP-D4_bond_length_Å": 1.021}, "ωB97M-V_most_negative_donor's_charge_e": -0.79, "ωB97M-V_levels_eV": {"highest filled": -8.941, "lowest empty": 1.129}, "ωB97M-V_dipole_D": 2.37, "ωB97M-V_SMD_solvation_energy_kJ_per_mol": -837.8, "CCSD_T1_diagnostic": 0.0167, "B3LYP-D4_zero_point_energy_kJ_per_mol": 254.8, "symmetry_number": 1, "searched": {"relaxations by the learned potential": 220, "constitutions ranked by DFT": 1, "forms that DFT began to relax": 4}, "its_clusters_with_outer_waters": [{"hydrogen_bonds_given_to_the_outer_waters": 0, "hydrogen_bonds_taken_from_them": 10, "ωB97M-V_charge_on_them_e": -0.73, "ωB97M-V_chemical_potential_less_that_with_no_outer_waters_kJ_per_mol": -39.3}, {"hydrogen_bonds_given_to_the_outer_waters": 0, "hydrogen_bonds_taken_from_them": 10, "ωB97M-V_charge_on_them_e": -0.72, "ωB97M-V_chemical_potential_less_that_with_no_outer_waters_kJ_per_mol": -39.4}, {"hydrogen_bonds_given_to_the_outer_waters": 0, "hydrogen_bonds_taken_from_them": 9, "ωB97M-V_charge_on_them_e": -0.73, "ωB97M-V_chemical_potential_less_that_with_no_outer_waters_kJ_per_mol": -26.5}]}, {"species": "[Ga(C₄H₅NO₄)(H₂O)₃]⁺", "spin": "singlet", "coordination_number": 6, "shape": "octahedral", "opposite_each_other": ["H₂O and amine N of C₄H₅NO₄", "H₂O and carboxyl O (like atom 2) of C₄H₅NO₄", "H₂O and carboxyl O (like atom 4) of C₄H₅NO₄"], "bonds_to_the_centre": [{"donor": "carboxyl O (like atom 4) of C₄H₅NO₄", "B3LYP-D4_lengths_Å": [1.945], "ωB97M-V_bond_orders": [0.48]}, {"donor": "carboxyl O (like atom 2) of C₄H₅NO₄", "B3LYP-D4_lengths_Å": [1.969], "ωB97M-V_bond_orders": [0.45]}, {"donor": "amine N of C₄H₅NO₄", "B3LYP-D4_lengths_Å": [2.041], "ωB97M-V_bond_orders": [0.42]}, {"donor": "H₂O", "B3LYP-D4_lengths_Å": [2.027, 2.035, 2.039], "ωB97M-V_bond_orders": [0.38, 0.37, 0.37]}], "ωB97M-V_charges_e": {"Ga": 1.33, "C₄H₅NO₄": -1.05, "H₂O, on average": 0.24}, "most_positive_proton": {"on": "O", "ωB97M-V_charge_e": 0.451, "B3LYP-D4_bond_length_Å": 0.974}, "ωB97M-V_levels_eV": {"highest filled": -10.384, "lowest empty": 0.375}, "ωB97M-V_dipole_D": 24.45, "ωB97M-V_SMD_solvation_energy_kJ_per_mol": -529.1, "CCSD_T1_diagnostic": 0.0144, "B3LYP-D4_zero_point_energy_kJ_per_mol": 468.5, "symmetry_number": 1, "searched": {"relaxations by the learned potential": 264, "constitutions ranked by DFT": 32, "forms that DFT began to relax": 9}, "B3LYP-D4_harmonic_wavenumbers_cm⁻¹": "62 67 76 100 111 115 141 154 172 188 200 213 231 249 284 306 333 363 374 386 412 469 484 492 504 513 559 617 676 693 718 728 740 747 841 875 912 956 1009 1075 1117 1158 1225 1315 1333 1341 1370 1388 1403 1582 1588 1594 1599 1650 1694 3060 3123 3129 3465 3532 3716 3717 3721 3787 3791 3791", "B3LYP-D4_atoms_Å": "Ga 0.000 0.000 0.000; N -0.502 -1.337 -1.459; C -1.017 -0.453 -2.533; C -2.455 -0.018 -2.220; C -2.734 0.664 -0.879; O -1.826 0.667 0.052; O -3.843 1.176 -0.701; C -0.080 0.766 -2.642; O 0.539 1.088 -1.549; O 0.017 1.384 -3.700; H 0.317 -1.861 -1.782; H -1.204 -2.028 -1.179; H -1.014 -0.973 -3.500; H -2.813 0.650 -3.016; H -3.104 -0.910 -2.251; O 1.912 -0.691 0.162; O 0.504 1.489 1.280; O -0.403 -1.288 1.523; H 2.271 -0.841 1.055; H 1.228 1.307 1.904; H -1.319 -1.237 1.850; H 2.573 -0.162 -0.317; H -0.232 1.853 1.804; H 0.170 -1.231 2.308", "its_clusters_with_outer_waters": [{"hydrogen_bonds_given_to_the_outer_waters": 8, "hydrogen_bonds_taken_from_them": 4, "ωB97M-V_charge_on_them_e": 0.41, "B3LYP-D4_bonds_to_the_centre_Å": {"carboxyl O (like atom 4) of C₄H₅NO₄": [1.986], "carboxyl O (like atom 2) of C₄H₅NO₄": [2.003], "amine N of C₄H₅NO₄": [2.041], "H₂O": [1.989, 2.01, 2.038]}, "ωB97M-V_chemical_potential_less_that_with_no_outer_waters_kJ_per_mol": -50.5}], "the_first_cluster's_B3LYP-D4_atoms_Å": "Ga 0.000 0.000 0.000; N -0.136 -1.693 -1.131; C -0.366 -1.194 -2.504; C -1.846 -0.835 -2.702; C -2.483 0.077 -1.662; O -1.826 0.460 -0.631; O -3.676 0.411 -1.832; C 0.525 0.037 -2.743; O 0.832 0.709 -1.679; O 0.869 0.350 -3.883; H 0.736 -2.239 -1.090; H -0.914 -2.297 -0.816; H -0.093 -1.953 -3.249; H -1.988 -0.371 -3.689; H -2.442 -1.761 -2.710; O 1.873 -0.387 0.704; O 0.002 1.809 0.828; O -0.714 -0.889 1.656; H 1.850 -0.568 1.685; H 0.630 1.960 1.588; H -1.597 -0.539 1.978; H 2.527 0.368 0.599; H -0.899 2.135 1.112; H -0.080 -0.810 2.415; O -6.994 -2.068 1.169; H -7.367 -1.404 1.767; H -6.099 -1.724 0.939; O 2.563 2.820 -1.618; H 1.881 2.114 -1.733; H 2.062 3.637 -1.477; O -4.236 2.681 -0.392; H -5.143 2.620 -0.053; H -4.088 1.839 -0.892; O -2.434 2.603 1.598; H -2.506 3.401 2.143; H -3.103 2.700 0.864; O -4.454 -1.215 0.484; H -4.005 -0.716 1.206; H -4.433 -0.613 -0.284; O 3.510 1.694 0.626; H 3.252 2.201 -0.193; H 4.465 1.541 0.570; O 1.842 2.153 2.747; H 2.600 2.124 2.116; H 1.896 3.007 3.202; O -3.029 0.107 2.439; H -2.884 1.073 2.265; H -3.268 0.025 3.374; O 1.355 -0.514 3.306; H 1.789 -1.014 4.040; H 1.554 0.439 3.423; O 2.739 -2.592 -0.852; H 2.612 -1.867 -0.206; H 2.973 -3.365 -0.317; O -2.538 -3.148 -0.209; H -2.359 -3.640 0.606; H -3.214 -2.477 0.048; O 2.519 -1.990 5.282; H 3.471 -1.827 5.379; H 2.153 -1.821 6.164"}], "run_times": ["a search by a learned potential (OrbMol-v2, with a cheap continuum), with single points by B3LYP-D4 in C-PCM water in PySCF, 2 runs (3 to 22 atoms): 18 to 231 s each on 8 vCPUs (AMD EPYC).", "relaxation of the likeliest forms by B3LYP-D4 in C-PCM water, in PySCF, 2 runs (14 to 19 atoms): 170 to 287 s each on 8 vCPUs (AMD EPYC, Intel Xeon).", "a search by a learned potential (OrbMol-v2, with a cheap continuum), with single points and forces by B3LYP-D4 in C-PCM water in PySCF (22 atoms): 124 s on 8 vCPUs (Intel Xeon).", "relaxation of the likeliest forms by B3LYP-D4 in C-PCM water, in PySCF (3 atoms): 17 s on 4 vCPUs (AMD EPYC).", "vibrations by B3LYP-D4 in C-PCM water, in PySCF, 2 runs (3 to 14 atoms): 5 to 383 s each on 4 vCPUs (AMD EPYC).", "def2-TZVPD single points in PySCF, in four functionals in SMD water, and in ωB97M-V also in C-PCM and a vacuum, 9 runs (3 to 24 atoms): 11 to 1,351 s each on 4 vCPUs (AMD EPYC, Intel Xeon).", "vibrations by B3LYP-D4 in C-PCM water, in PySCF, 2 runs (19 to 24 atoms): 291 to 766 s each on 16 vCPUs (AMD EPYC, Intel Xeon).", "a search of outer waters by a learned potential (OrbMol-v2, with a cheap continuum), 7 runs (50 to 60 atoms): 715 to 1,404 s each on 32 vCPUs (AMD EPYC, Intel Xeon).", "relaxation with outer waters by B3LYP-D4 in C-PCM water, in PySCF, 7 runs (50 to 60 atoms): 674 to 1,207 s each on 16 vCPUs (AMD EPYC, Intel Xeon).", "vibrations with outer waters by B3LYP-D4 in C-PCM water, in PySCF, 15 runs (50 to 60 atoms): 1,086 to 2,632 s each on 32 vCPUs (AMD EPYC, Intel Xeon).", "def2-TZVPD single points in PySCF, in three functionals in SMD water, 6 runs (50 to 55 atoms): 799 to 1,044 s each on 16 vCPUs (AMD EPYC, Intel Xeon).", "a search by a learned potential (OrbMol-v2, with a cheap continuum), with single points by B3LYP-D4 in C-PCM water in PySCF (14 atoms): 105 s on 16 vCPUs (AMD EPYC).", "a search by a learned potential (OrbMol-v2, with a cheap continuum), with single points and forces by B3LYP-D4 in C-PCM water in PySCF (30 atoms): 1,135 s on 16 vCPUs (AMD EPYC).", "relaxation of the likeliest forms by B3LYP-D4 in C-PCM water, in PySCF (30 atoms): 998 s on 16 vCPUs (AMD EPYC).", "def2-TZVPD single points in PySCF, in four functionals in SMD water, and in ωB97M-V also in C-PCM and a vacuum, 2 runs (27 to 30 atoms): 781 to 1,294 s each on 8 vCPUs (AMD EPYC).", "def2-TZVPD single points in PySCF, in three functionals in SMD water (60 atoms): 1,030 s on 32 vCPUs (AMD EPYC)."]}